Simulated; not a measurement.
{"formula": "BaNiO2", "space_group": "Cmcm", "property": "lattice thermal conductivity", "of": {"temperature_K": 600}, "method": {"name": "the phonons' Boltzmann equation with three-phonon, four-phonon and isotope scattering, and wave-like tunnelling between branches, on forces from r²SCAN+U", "program": "The DFT code, phono3py 4.13 and FourPhonon 1.3, with our own scripts for the force constants", "known_error": "In our test of r²SCAN near 300 K on 7 crystals with such strongly damped phonons, it was typically a factor of 1.4 from the measured value, and mostly too low."}, "notes": ["The crystal is taken as perfectly ordered, and any mixing of its elements on one kind of site, as in a solid solution, would usually lower the conductivity, and greatly if their masses differ widely.", "The conductivity is a mean over directions, for the perfect lattice as it is at 0 K, whether or not that survives to this temperature.", "The force constants were fitted to the forces in 140 randomly displaced supercells, with Born charges found by perturbation theory with r²SCAN+U.", "The strongest bonds set the cubic forces' share, which says little of a loosely held atom.", "The carriers' medians are weighted by the heat that each mode carries, and that of the free path needn't be the product of the other two. These medians follow whichever modes still carry the heat, so more scattering can raise them.", "The carriers' speed along a direction is only its part that way, and the figures that name no direction are of the mean.", "Branches are counted from the lowest at each wavevector.", "The phonons' mesh has 1,386 wavevectors, and a listed mode's share of the heat is that of all its equivalent wavevectors together. The modes nearest Γ also stand for the longer waves that the mesh misses, so their shares, and those of the lowest frequencies, depend on the mesh. The four-phonon rates are sampled at random, so the lifetime and share of a mode that is scattered mostly that way can be far off.", "Tunnelling between branches is in the conductivity, and is left out of the shares of the heat and of the medians. Tunnelling isn't calculated again for any figure in grains, with one isotope or without four-phonon scattering.", "The grains' walls are taken to scatter every phonon.", "Wavevectors q are in the reciprocal axes of the conventional cell.", "The remaining notes are on the crystal's structure and ground state.", "In a compound of low-spin Fe, Co or Ni without moments, the gap in r²SCAN+U can be too wide as well as too narrow."], "caution": "Some of these results are doubtful; see the notes after them.", "structure": {"cell": {"a": 5.73, "b": 9.231, "c": 4.749}, "sites": [["Ba", "4c", 0, 0.3456, 0.25], ["Ni", "4a", 0, 0, 0], ["O", "8g", 0.2196, 0.0804, 0.25]], "relaxed_in": "r²SCAN+U (U = 2.4 eV on Ni)", "starting_structure": "a calculated one from the Materials Project"}, "values": {"conductivity_W_per_m_K": 3.0, "conductivity_by_axis_W_per_m_K": {"a": 1.4, "b": 1.4, "c": 6.1}, "isotopically_pure_conductivity_W_per_m_K": 3.0, "conductivity_in_100_nm_grains_W_per_m_K": 2.8, "lattice_thermal_diffusivity_mm2_per_s": 1.2, "isochoric_heat_capacity_MJ_per_m3_K": 2.49, "heat_carriers": {"median_free_path_nm": 4.1, "median_speed_km_per_s": 3.0, "median_lifetime_ps": 1.1, "percent_of_heat_capacity_that_carries_half_the_heat": 5.3}, "heat_carriers_along_the_best_direction": {"median_speed_km_per_s": 3.6, "median_lifetime_ps": 1.0, "percent_of_heat_capacity_that_carries_half_the_heat": 3.8}, "heat_carriers_along_the_worst_direction": {"median_speed_km_per_s": 1.9, "median_lifetime_ps": 1.4, "percent_of_heat_capacity_that_carries_half_the_heat": 1.0}, "frequency_below_which_heat_is_carried_cm-1": {"50%": 204, "90%": 429}, "percent_of_heat_by_frequency_cm-1": {"0 to 100": 30, "100 to 200": 19, "200 to 300": 28, "300 to 400": 12, "400 to 500": 5, "500 to 600": 6}, "percent_of_heat_by_branch": {"1": 5, "2": 10, "3": 8, "4": 5, "5": 5, "6": 4, "7 to 24": 65}, "modes_that_carry_the_most_heat": [{"branch": 4, "at": "q = (1/9, 1/7, 0)", "equivalent_wavevectors": 4, "frequency_cm-1": 41, "speed_km_per_s": 4.9, "lifetime_ps": 9.2, "percent_of_heat": 1.3}, {"branch": 1, "at": "q = (0, 1/7, 0)", "equivalent_wavevectors": 2, "frequency_cm-1": 10, "speed_km_per_s": 2.0, "lifetime_ps": 82, "percent_of_heat": 0.9}, {"branch": 2, "at": "q = (0, 0, 1/11)", "equivalent_wavevectors": 2, "frequency_cm-1": 13, "speed_km_per_s": 2.1, "lifetime_ps": 52, "percent_of_heat": 0.8}, {"branch": 2, "at": "q = (0, 1/7, 0)", "equivalent_wavevectors": 2, "frequency_cm-1": 13, "speed_km_per_s": 2.6, "lifetime_ps": 46, "percent_of_heat": 0.8}, {"branch": 2, "at": "q = (1/9, 0, 0)", "equivalent_wavevectors": 2, "frequency_cm-1": 17, "speed_km_per_s": 2.7, "lifetime_ps": 29, "percent_of_heat": 0.8}, {"branch": 3, "at": "q = (0, 1/7, 1/11)", "equivalent_wavevectors": 4, "frequency_cm-1": 37, "speed_km_per_s": 4.2, "lifetime_ps": 5.2, "percent_of_heat": 0.5}, {"branch": 2, "at": "q = (1/9, 1/7, 0)", "equivalent_wavevectors": 4, "frequency_cm-1": 23, "speed_km_per_s": 2.8, "lifetime_ps": 11, "percent_of_heat": 0.5}, {"branch": 1, "at": "q = (1/9, 0, 1/11)", "equivalent_wavevectors": 4, "frequency_cm-1": 21, "speed_km_per_s": 2.5, "lifetime_ps": 13, "percent_of_heat": 0.5}], "heat_capacity_weighted_anharmonic_linewidth_percent_of_frequency": 4.9, "that_linewidth_without_four_phonon_scattering_percent": 3.2, "cubic_forces_at_classical_thermal_displacements_percent_of_harmonic": 24, "four_phonon_percent_of_heat_carrying_phonons_scattering": 21, "tunnelling_percent_of_conductivity": 9}, "ground_state": {"method": "r²SCAN+U", "program": "dft", "energy_above_hull_meV_per_atom": 22, "magnetic_order": "none"}, "notes_on_the_results": {"notes": ["The conductivity would be 37% higher without four-phonon scattering, and 5% lower in the relaxation-time approximation.", "Our own correction for the longest sound waves, which phono3py's mesh samples poorly, gives 3% of the conductivity.", "At 600 K its phonons are strongly damped. Heat then also shifts their frequencies, which is left out, and can change the value by a third or more.", "A separate calculation of its harmonic spectrum, by frozen waves, found no imaginary mode at its own wavevectors."]}, "run_times": {"this_property": ["Drawing of randomly displaced supercells: 2 s on 4 vCPUs (AMD EPYC).", "r²SCAN+U single point, 78 runs: from 17 s (32 atoms, 18 k-points) to 75 s (40 atoms, 36 k-points) on 16 vCPUs, summing to 37 min.", "r²SCAN+U single point, 66 runs: from 28 s (24 atoms, 18 k-points) to 91 s (40 atoms, 9 k-points) on 4 vCPUs (AMD EPYC), summing to 56 min.", "r²SCAN+U DFPT permittivity and Born charges with their ground state (8 atoms, 120 k-points, 480-point k-mesh for the field's response in a reduced basis): 66 s on 16 vCPUs (AMD EPYC).", "phono3py and FourPhonon, phonon Boltzmann transport with three-phonon scattering and randomly sampled four-phonon processes, after a fit of force constants to given forces (8 atoms, 1,386 three-phonon q-points): 5.9 min on 16 vCPUs (AMD EPYC).", "Together these used 16 vCPU-hours."]}}